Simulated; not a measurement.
{"formula": "Hf3Co2Au3", "space_group": "P-62m", "property": "relaxed structure and formation energy", "method": {"name": "r²SCAN", "program": "our DFT code", "known_error": "On magnetic metals in our tests, it missed measured formation enthalpies by 0.08 eV per atom and volumes by 2% on average. Its competing phases and elements may have used any of our builds. Put on one zero, their energies agreed within 0.13 meV per atom in nine of ten, but about one magnetic run in fifty ended in another state."}, "notes": ["A learned potential took the relaxation's first steps, and DFT finished it. No distortion of lower symmetry was looked for, except any that an order of spins or orbitals brings, so the crystal may be unstable against one.", "The values with spin–orbit coupling rest on a further run, with no atom moved and the spins started along c. All the others leave it out. In our tests on six compounds, our DFT code and VASP differed by 0.01 eV per atom on average in the coupling's effect on the formation energy.", "The hull is built from a list of measured and predicted phases of these elements, in the same method. Most of those were relaxed by a learned potential and then loosely by DFT, which in a few left the potential's cell as it was.", "In our tests the cohesive energies of 22 transition metals missed by 0.4 eV per atom on average, and a compound carries its elements' errors in proportion.", "The states at the Fermi level are averaged over about 0.1 eV.", "The formation energy is relative to hcp Hf, ferromagnetic fcc Co (lower in r²SCAN than its usual form) and fcc Au.", "Our list of phases has no other structure of this formula, so none was compared.", "r²SCAN puts the magnetic metals Cr, Fe and Co too low in energy beside many of their compounds, so one that has been made can seem unstable, most of all where that element is among its competing phases. In our tests, the formation energies of CoSb, Co₂P, Zr₂Co, HfCo₂, FeGe, FeSi and Cr₃Si lay about 0.1 to 0.2 eV per atom above measured ones, but those of Pt's alloys with Cr or Fe (CrPt₃, FePt, FePt₃ and Fe₃Pt) lay about as far below.", "r²SCAN can give a metal moments that are too large, or that the real one lacks, and can choose the wrong order."], "structure": {"cell": {"a": 7.003, "c": 3.176}, "sites": [["Hf", "3f", 0.4192, 0, 0], ["Co", "2d", "1/3", "2/3", 0.5], ["Au", "3g", 0.7657, 0, 0.5]], "relaxed_in": "r²SCAN", "before_relaxation": {"source": "a calculated one from the Alexandria database", "space_group": "P-62m", "cell": {"a": 7.026, "c": 3.208}, "sites": [["Hf", "3f", 0.4213, 0, 0], ["Co", "2d", "1/3", "2/3", 0.5], ["Au", "3g", 0.7655, 0, 0.5]]}}, "values": {"formation_energy_eV_per_atom": -0.478, "energy_above_hull_meV_per_atom": 16, "cohesive_energy_eV_per_atom": 5.33, "band_gap_eV": 0.0, "states_at_fermi_level_per_eV_per_atom": 0.5, "unenhanced_sommerfeld_coefficient_mJ_per_K2_per_mol_of_atoms": 1.18, "density_g_per_cm3": 15.32, "volume_Å3_per_atom": 16.86, "magnetic_order": "antiferromagnetic", "kind_of_order_is_decided_in_this_method": true, "net_moment_μB_per_formula_unit": 0.0, "formation_energy_with_spin_orbit_eV_per_atom": -0.505, "band_gap_with_spin_orbit_eV": 0.0, "states_at_fermi_level_with_spin_orbit_per_eV_per_atom": 0.5, "dimensions_of_bonding": 3, "is_polar": false, "nearest_neighbours_Å": {"Hf–Co": 2.63, "Co–Au": 2.75}, "neighbours": {"Hf": "4 Co at 2.63 Å, 6 Au (2 at 2.90 and 4 at 3.00 Å) and 2 Hf at 3.18 Å", "Co": "6 Hf at 2.63 Å and 3 Au at 2.75 Å", "Au": "2 Co at 2.75 Å, 4 Au (2 at 2.84 and 2 at 3.18 Å) and 6 Hf (2 at 2.90 and 4 at 3.00 Å)"}, "shortest_distances_of_other_pairs_Å": {"Co–Co": 3.18}, "lowest_mixture_of_other_formulas": [{"formula": "HfAu2", "space_group": "I4/mmm", "share_of_atoms": 0.562, "formation_energy_eV_per_atom": -0.596, "structure_is_from": "the Materials Project"}, {"formula": "HfCo", "space_group": "Pm-3m", "share_of_atoms": 0.331, "formation_energy_eV_per_atom": -0.412, "structure_is_from": "the Materials Project"}, {"formula": "Hf6Co23", "space_group": "Fm-3m", "share_of_atoms": 0.107, "formation_energy_eV_per_atom": -0.211, "structure_is_from": "the Materials Project"}], "energy_above_that_mixture_meV_per_atom": 16}, "notes_on_the_results": {"notes": ["The relaxed crystal is itself among the listed phases, one from Alexandria."]}, "run_times": {"relaxation_and_ground_state": ["The learned potential PET-OMat, first guess at the structure, which DFT may not use (8 atoms): 8 s on 4 vCPUs (AMD EPYC).", "Our DFT code, r²SCAN single point, 8 runs (8 atoms): from 6 s (275 k-points, light settings) to 32 s (784 k-points, spin-polarised) on 4 vCPUs, summing to 2.5 min.", "Our DFT code, r²SCAN single point, 3 runs (spin-polarised): from 14 s (8 atoms, 784 k-points) to 32 s (16 atoms, 198 k-points, light settings) on 16 vCPUs (AMD EPYC), summing to 76 s.", "Our DFT code, r²SCAN relaxation, 3 runs (8 atoms, spin-polarised): from 13 s (324 k-points, 4 steps) to 24 s (784 k-points, 4 steps) on 16 vCPUs (AMD EPYC), summing to 53 s.", "Our DFT code, r²SCAN single point, 2 runs (16 atoms, 150 k-points, spin-polarised, light settings): 5.8 to 11 min each on 4 vCPUs.", "Our DFT code, r²SCAN single point, 4 runs (spin-polarised, light settings): from 2.1 min (32 atoms, 75 k-points) to 4.7 min (16 atoms, 216 k-points) on 16 vCPUs (AMD EPYC), summing to 12 min.", "Our DFT code, r²SCAN single point with band energies (8 atoms, 784 k-points, bands at 222 k-points, spin-polarised): 33 s on 16 vCPUs (AMD EPYC).", "Our DFT code, r²SCAN single point with density of states (8 atoms, 144 k-points, 1,152-point k-mesh for the density of states, spin-polarised): 13 s on 16 vCPUs (AMD EPYC).", "Our DFT code, r²SCAN+SOC single point with density of states (8 atoms, 144 k-points, 1,152-point k-mesh for the density of states): 30 s on 16 vCPUs (AMD EPYC).", "Together these used 5.4 vCPU-hours."]}}